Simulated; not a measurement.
{"formula": "LaBiO2Br2", "space_group": "P4mm", "property": "refractive index and optical absorption", "method": {"name": "r²SCAN with spin–orbit coupling, by independent particles, with the shift that would give HSE06's gap without the coupling, and without excitons, local fields or phonons", "program": "dft", "known_error": "In our tests it missed 15 measured gaps of compounds of Tl, Pb or Bi by 0.4 eV on average, mostly too low, and eight refractive indices were 4% too high."}, "notes": ["Each transition is smeared by 0.1 eV, which limits how well an onset is placed.", "r²SCAN misplaces the f levels of La, so the transitions from or to them are unreliable.", "The remaining notes are on the crystal's structure and ground state.", "Without spin–orbit coupling, a wide gap in r²SCAN+rVV10 of an oxide of Bi is typically within about 10% of the measured edge of absorption.", "With spin–orbit coupling a gap in r²SCAN+rVV10 is usually too narrow, so it needn't be nearer the real one than the gap without."], "caution": "The crystal's structure or ground state is in some doubt; see the notes after the results.", "values": {"refractive_index_at_long_wavelengths": 2.33, "electronic_permittivity": 5.44, "refractive_index_at_589_nm": 2.46, "refractive_index_at_589_nm_by_polarisation": {"across c": 2.51, "along c": 2.34}, "birefringence_at_long_wavelengths": 0.141, "birefringence_at_589_nm": 0.169, "abbe_number": 13, "onset_of_direct_absorption_at_1_per_μm_eV": 2.99, "onset_above_band_gap_eV": 0.38, "onset_of_direct_absorption_at_10_per_μm_eV": 3.5, "direct_absorption_at_589_nm_per_μm": 0, "efficiency_of_an_ideal_solar_cell_0.5_μm_thick_by_direct_absorption_percent": 4.0}, "structure": {"cell": {"a": 4.038, "c": 7.691}, "sites": [["La", "1a", 0, 0, 0], ["Bi", "1b", 0.5, 0.5, 0.3176], ["O", "2c", 0.5, 0, 0.168], ["Br", "1a", 0, 0, 0.5275], ["Br", "1b", 0.5, 0.5, 0.8157]], "relaxed_in": "r²SCAN+rVV10", "starting_structure": "a calculated one from the Open Quantum Materials Database"}, "ground_state": {"method": "r²SCAN+rVV10", "program": "dft", "energy_above_hull_meV_per_atom": 25, "magnetic_order": "none"}, "notes_on_the_results": {"notes": ["Every transition is moved up by 0.55 eV, which without the coupling would make the least direct gap 3.41 eV, as in HSE06. The coupling narrows r²SCAN's least direct gap by 0.45 eV, to 2.41 eV, which the shift makes 2.96 eV. It narrows r²SCAN's band gap by 0.41 eV, and the same change turns the 3.01 eV in HSE06 into 2.60 eV.", "All polarisations reach 1 per μm together, at 2.99 eV.", "Up to 10 eV, the mean ε₂, smoothed by 0.1 eV, has peaks of 4.0 at 4.5 eV and 7.8 at 6.9 eV.", "Sunlight (AM1.5G) offers 5.0 mA/cm² above the band gap of 2.60 eV, of which a film 500 nm thick on a mirror, with no reflection at its front, absorbs 1.9 by direct transitions. With only the radiative loss of a perfect absorber with that gap, a film's efficiency would be 4.0%. With so indirect a gap a real film also absorbs with a phonon's help, as silicon does, and could be far more efficient.", "Without the coupling, by the same functional and shift, absorption would reach 1 per μm at 3.47 eV, which is 0.46 eV above its band gap of 3.01 eV; the spread between polarisations would be 0.10 eV; the index at 589 nm would be 2.37; the Abbe number would be 19.0; a film's efficiency would be 1.2%.", "The remaining notes are on the crystal's structure and ground state.", "The crystal's strongest bonds, judged by their lengths, formed layers before its relaxation, and now form a three-dimensional network.", "The crystal lies 25 meV per atom above another structure of this formula, one from our own calculations in space group P2_1/m."]}, "run_times": {"this_property": ["r²SCAN single point, 2 runs (6 atoms): 4 s (64 k-points) and 11 s (294 k-points) on 4 vCPUs.", "r²SCAN single point with band energies, 2 runs (6 atoms, 64 k-points): 6 s (bands at 15 k-points) and 12 s (bands at 65 k-points) on 4 vCPUs.", "HSE06 single point (6 atoms, 64 k-points): 7 s on 16 vCPUs (Intel Xeon).", "r²SCAN+SOC single point with band energies (6 atoms, 64 k-points, with a search for the band edges over many further k-points): 6 s on 16 vCPUs (Intel Xeon).", "r²SCAN+SOC single point with independent-particle optics (6 atoms, 128 k-points, 27,648-point k-mesh for the optics, 126 bands): 18 min on 16 vCPUs (Intel Xeon).", "r²SCAN single point with independent-particle optics (6 atoms, 128 k-points, 27,648-point k-mesh for the optics, 63 bands): 2.0 min on 16 vCPUs (Intel Xeon).", "r²SCAN single point with independent-particle optics (6 atoms, 128 k-points, 63 bands, k·p interpolation between the k-points): 30 s on 4 vCPUs (Intel Xeon).", "Together these used 5.4 vCPU-hours."]}}